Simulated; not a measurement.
{"property": "adsorption energy", "adsorbate": "Hf(NEtMe)4", "adsorbate_name": "tetrakis(ethylmethylamido)hafnium", "adsorbate_formula": "C12H32HfN4", "surface": "α-quartz SiO₂(0001) with 9.7 geminal silanols per nm²", "series": ["Adsorption of compounds of Hf on α-quartz SiO₂(0001) with 9.7 geminal silanols per nm², changing the ligands", "Adsorption of Hf(NEtMe)4 on hydroxylated SiO₂, changing its form and face"], "definition": "The energy of the slab with one adsorbate, less those of the relaxed clean slab and the free adsorbate, so that a negative one means binding. It has no zero-point, thermal or spin–orbit term.", "method": "Plane-wave PAW DFT, with a dipole correction and Gaussian smearing of 0.01 eV, extrapolated to none. r²SCAN+rVV10 relaxed the slabs at a cutoff of 570 eV with the Γ point. rev-vdW-DF2, RPBE-D3, HSE06-D3 and ωB97M-V are self-consistent single points on those structures, at 510 eV (570 for ωB97M-V). D3 is the dftd3 library's, with zero damping for RPBE and Becke–Johnson damping for HSE06. The free adsorbate is in a box, at Γ, relaxed from a conformer that the learned potential OrbMol chose. The DFT code's cutoffs are the middle of a smooth edge, and its single points have its search for lower electronic states. The slab's runs have no spin, and that with the adsorbate was tested for a magnetic state.", "slab": "The slab was cut from the bulk crystal, with five planes of Si. Its lowest layers are held at the bulk's places, and their cut bonds are capped with OH. Its top was annealed with the learned potential PET-MAD-S 1.6, and r²SCAN+rVV10 then chose among several forms. Its cell has 35 Si, 84 O and 28 H, and one adsorbate on one side, which is 0.70 per nm².", "search": "The learned potential PET-MAD with D3 and another learned potential proposed poses from 240 starts and 48 further moves. DFT took a few steps in 13 trials, and went on to relax 10. The search was for the whole molecule, and didn't look for its reactions, whose products may lie much lower. Starts were put in contact, so a barrier may lie between the gas and a structure here.", "known_errors": "Against 14 measured energies of small molecules on hydroxylated silica, r²SCAN+rVV10 failed our check. It missed them by 0.51 eV on average (95% of their mean), mostly binding too strongly, and changes between like cases by 0.30 eV (326%). The other methods' errors in the energies were 83% in rev-vdW-DF2, 78% in RPBE-D3, 101% in HSE06-D3 and 93% in ωB97M-V. All but one of those cases set a powder against the best site of a small patch of glass, which has deep hollows and strained Si. They leave out additions across a Si–O bond, by a rule made after the first results. On quartz, the one crystal, r²SCAN+rVV10's error was 5%. None of those adsorbates had Hf. In 76 adsorptions of molecules on silicon and, less often, its oxide and nitride, mostly weak ones, the mean differences from our values corrected to CCSD(T) were 8% (0.05 eV) for r²SCAN+rVV10, 10% for rev-vdW-DF2, 12% for ωB97M-V, 15% for RPBE-D3 and 17% for HSE06-D3. In 70 random cases, two searches that were at least as thorough as this one differed by over 0.05 eV in five (by up to 1.2 eV, or about 50%), and in a sixth only one of them found a minimum with the molecule whole. So a lower structure is missed in a few per cent or more. In 25 cases, 1.3 to 2 times the area moved the energy by 0.02 eV on average (1%), and 0.19 at most. In 27 cases on nine crystalline faces, a slab half as thick again moved it by 0.01 eV on average (1%) and 0.08 at most, but on rutile TiO₂(110) the thickness moved it by up to 0.3 eV (12%).", "adsorption_energy_eV": {"r²SCAN+rVV10": -0.84, "rev-vdW-DF2": -0.63, "RPBE-D3": -0.72, "HSE06-D3": -0.8, "ωB97M-V": -0.91}, "agreement": "The 5 functionals agree on the sign. They span 0.28 eV, or 33% of r²SCAN+rVV10's value.", "lower_product_from_another_start": {"about": "So in r²SCAN+rVV10 the whole adsorbate is at best metastable. The barrier to this wasn't calculated and may be high, and other products may lie lower.", "binding": "It has become C12H33HfN4 (with H from the slab, bonded to the surface's O). Within the adsorbate 1 C–H bond opened and 1 N–H bond formed. Within the slab 2 O–H bonds opened and 1 O–H bond formed.", "energy_from_the_same_zero_eV": {"r²SCAN+rVV10": -2.04, "rev-vdW-DF2": -1.72, "RPBE-D3": -1.74, "HSE06-D3": -1.9, "ωB97M-V": -2.13}}, "log10_of_the_desorption_rate_per_s": {"about": "Only an estimate, which takes the binding energy for the barrier. Its prefactor of 1e16 per second is assumed, and could be off by two or three powers of ten. Each 0.1 eV of error in the energy is about another, and r²SCAN+rVV10 mostly binds too strongly, so the true rate is probably higher, and may lie outside the range. A reaction may come first.", "150 °C": {"r²SCAN+rVV10": 6, "range_over_the_functionals": [5, 8]}, "300 °C": {"r²SCAN+rVV10": 9, "range_over_the_functionals": [8, 10]}}, "in_r²SCAN+rVV10": {"geometry": {"about": "A bond here is a distance within 0.4 Å of the sum of two covalent radii, or 0.3 Å with H.", "binding": "No atom of it is within bonding distance of the surface, and it has no ordinary hydrogen bond.", "pair_that_comes_nearest_to_a_bond_ang": {"adsorbate Hf to surface O": 3.64}, "height_of_its_lowest_C_over_the_outermost_O_ang": 2.19, "its_most_changed_bonds_free_and_adsorbed_ang": {"Hf–N": [[2.032, 2.043], [2.038, 2.044], [2.047, 2.052], [2.05, 2.046]]}, "largest_move_in_the_slab_but_for_H_ang": {"O": 0.05}, "shortest_distance_to_its_periodic_images_ang": 4.78}, "parts_of_the_energy_eV": {"straining_the_slab": 0.01, "straining_the_adsorbate": 0.07, "between_its_periodic_images_without_the_slab": -0.02, "joining_the_two_in_those_shapes": -0.9}, "rVV10's_term_within_the_whole_eV": -0.65, "bader_charges_e": {"net_on_the_adsorbate's_atoms": 0.03}, "dipole_of_the_free_adsorbate_debye": 0.35, "shift_of_the_vacuum_level_on_adsorption_eV": -0.17, "structure": {"about": "In Å, from the slab's nearest atom, with z along the outward normal.", "cell_ang": [[12.878, 0.0, 0.0], [-6.439, 11.153, 0.0], [0.0, 0.0, 33.0]], "adsorbate": ["Hf -3.77 1.94 3.73", "C -0.36 -0.45 3.33", "C -0.96 0.75 4.06", "N -1.81 1.59 3.23", "C -1.08 2.28 2.19", "H -1.14 -1.06 2.89", "H 0.32 -0.14 2.54", "H 0.21 -1.07 4.03", "H -0.14 1.36 4.49", "H -1.54 0.39 4.91", "H -1.73 3.00 1.69", "H -0.21 2.82 2.59", "H -0.70 1.59 1.42", "C -3.62 3.48 7.69", "C -4.54 3.01 6.57", "N -4.00 1.94 5.76", "C -3.84 0.70 6.48", "H -2.66 3.81 7.29", "H -3.42 2.68 8.41", "H -4.07 4.31 8.24", "H -5.50 2.68 7.02", "H -4.79 3.86 5.92", "H -3.00 0.71 7.19", "H -3.65 -0.13 5.78", "H -4.75 0.44 7.05", "C -2.68 4.96 4.02", "C -4.00 5.00 3.27", "N -4.50 3.68 2.93", "C -5.69 3.76 2.11", "H -1.88 4.57 3.39", "H -2.74 4.33 4.92", "H -2.40 5.96 4.35", "H -4.75 5.54 3.88", "H -3.88 5.60 2.36", "H -6.08 2.76 1.90", "H -5.48 4.24 1.14", "H -6.49 4.34 2.59", "C -6.89 1.06 4.32", "C -6.29 0.14 3.27", "N -4.88 0.37 3.01", "C -4.34 -0.67 2.16", "H -7.96 0.89 4.40", "H -6.75 2.12 4.07", "H -6.43 0.89 5.30", "H -6.86 0.24 2.33", "H -6.44 -0.90 3.59", "H -4.85 -0.70 1.18", "H -4.47 -1.67 2.60", "H -3.28 -0.51 1.98"], "nearest_atoms_of_the_slab": ["H 0.00 0.00 0.00", "H -2.36 -1.20 -0.07", "H -3.34 3.60 0.00", "H -7.02 0.36 -0.09", "H -5.52 6.43 0.03", "H 1.28 1.98 -0.06", "H -4.56 1.58 0.14", "H -0.92 4.80 0.05", "O 0.95 0.20 0.02", "O -1.94 -0.34 -0.29", "O -4.57 6.63 0.02", "O -2.92 4.46 -0.21", "O -6.60 1.23 -0.27", "O -5.15 -1.38 -1.45", "O -3.62 1.80 0.09", "O -6.06 3.39 -1.45", "O -7.34 -1.39 0.03", "H -7.89 5.17 -0.05", "O -8.24 3.40 0.04", "H -3.67 -3.15 0.06", "O -1.48 1.84 -1.45", "O -7.49 6.04 -0.24", "Si -6.40 -2.28 -0.96", "O 0.03 4.99 0.06", "Si -7.32 2.50 -0.97", "Si -3.64 5.70 -0.96", "O -2.71 -2.96 0.06", "O 1.69 2.84 -0.25"]}}, "orbital_levels_from_the_vacuum_eV": {"about": "A thin slab's edges differ from a thick crystal's, and may be those of either face. An empty level within 1.2 eV of the vacuum is left out.", "r²SCAN+rVV10": {"clean_slab_over_the_whole_zone": {"highest_filled": -8.37, "lowest_empty": -1.91}, "free_adsorbate": {"highest_filled": -4.68}, "with_the_adsorbate_on_the_mesh": {"highest_filled": -4.65, "lowest_empty": -1.74, "shares_of_those_on_the_adsorbate": [0.99, 0.03]}}, "HSE06": {"clean_slab_over_the_whole_zone": {"highest_filled": -9.29, "lowest_empty": -1.64}, "free_adsorbate": {"highest_filled": -5.32}, "with_the_adsorbate_on_the_mesh": {"highest_filled": -5.26, "lowest_empty": -1.48, "shares_of_those_on_the_adsorbate": [0.99, 0.03]}}}, "runs_below": "They are those on the slab with its adsorbate, and any that ran out of memory. The references' had like inputs, and are left out with their warnings. The first steps were stopped after six on purpose, which the DFT code can call a failure.", "run_times": ["relaxations with a learned potential, and not DFT (196 atoms): 101 s on one shared H100.", "search for poses with the learned potential PET-MAD-S 1.6.0 and D3 (196 atoms): 4,646 s on 16 vCPUs (AMD EPYC).", "r²SCAN+rVV10 first steps from several poses in the DFT code, 4 runs (196 atoms): 327 to 543 s each on 8 vCPUs (AMD EPYC).", "r²SCAN+rVV10 relaxation, 10 runs (196 atoms): 214 to 488 s each on 8 vCPUs (AMD EPYC).", "run in the DFT code that needed more memory, 3 runs: 162 to 209 s each on 8 vCPUs (AMD EPYC).", "r²SCAN+rVV10 single point, 3 runs (196 atoms): 108 to 185 s each on 16 vCPUs (AMD EPYC).", "rev-vdW-DF2 and RPBE single points, 2 runs (196 atoms): 67 to 71 s each on 8 vCPUs (AMD EPYC).", "HSE06 single point (196 atoms): 18 s on one H100.", "ωB97M-V single point (196 atoms): 24 s on one H200.", "HSE06 single point (196 atoms): 19 s on one H200.", "ωB97M-V single point (196 atoms): 28 s on one H100."]}